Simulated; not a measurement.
{"formula": "Rb3U2NpO9", "space_group": "P-3m1", "property": "magnetic ground state among collinear orders", "method": {"name": "r²SCAN+U (U = 1 eV on uranium and 1 eV on Np)", "program": "dft", "known_error": "Our tests don't give its error for the magnetic order of a compound of Np or Pu, and it can choose the wrong order, or give one to a crystal that really has none."}, "notes": ["The moments are spins alone, and a site's is that within a sphere whose radius is about 0.4 of its atom's shortest bond.", "The values with spin–orbit coupling rest on a further run, with no atom moved and the spins started along c. All the others leave it out. A small change in an actinide's spin doesn't show that the coupling matters little.", "The moments on uranium and neptunium are the spins alone, without the orbital moment, which opposes the spin and is usually as large or larger. The real moments on uranium and neptunium, and their order, may be quite different, or they may vanish.", "In our tests on UO₂, CeO₂ and CeF₃, the gap in r²SCAN+U was about 1 to 3 eV too narrow (against the measured gaps in Chen and Kaltsoyannis, J. Phys. Chem. C 126, 11426, 2022; Lukens et al., Chemical Science, 2023; and Itoh et al., Journal of Luminescence, 2009).", "With spin–orbit coupling a gap in r²SCAN+U is usually too narrow, so it needn't be nearer the real one than the gap without."], "caution": "Some of these results are doubtful; see the notes after them.", "structure": {"cell": {"a": 6.112, "c": 7.519}, "sites": [["Rb", "1a", 0, 0, 0], ["Rb", "2d", "1/3", "2/3", 0.3337], ["U", "2d", "1/3", "2/3", 0.8329], ["Np", "1b", 0, 0, 0.5], ["O", "3e", 0.5, 0, 0], ["O", "6i", 0.1658, 0.8342, 0.6672]], "relaxed_in": "r²SCAN+U (U = 1 eV on uranium and 1 eV on Np)", "starting_structure": "a calculated one from the Alexandria database"}, "values": {"magnetic_order": "antiferromagnetic", "kind_of_order_is_decided_in_this_method": true, "net_moment_μB_per_formula_unit": 0.0, "site_moments_μB": {"U": [0.94, -0.94], "Np": [1.9, -1.9]}, "with_spin_orbit": {"sizes_of_spin_moments_μB": {"U": 0.87, "Np": 1.77}}, "without_it_on_the_same_k_points": {"sizes_of_spin_moments_μB": {"U": 0.94, "Np": 1.9}}, "list_of_orders": [{"order": "the ground state's order (spins opposed in all of the Np–U pairs at 4.33 Å and all of the U–U pairs at 4.33 Å)", "energy_meV_per_magnetic_atom": -16.8}, {"order": "Np opposed to U (spins opposed in all of the Np–U pairs at 4.33 Å and none of the U–U pairs at 4.33 Å)", "energy_meV_per_magnetic_atom": -11.7}, {"order": "spins opposed in 2/3 of the Np–U pairs at 4.33 Å and 2/3 of the U–U pairs at 4.33 Å", "energy_meV_per_magnetic_atom": -11.1}, {"order": "parallel spins", "energy_meV_per_magnetic_atom": 0}]}, "ground_state": {"method": "r²SCAN+U", "program": "dft", "energy_above_hull_meV_per_atom": 24}, "notes_on_the_results": {"notes": ["By their coarse meshes of k-points, the list's energies can be several meV off.", "Spins are opposed in all of the Np–U pairs at 4.33 Å and in all of the U–U pairs at 4.33 Å. The spins form alternating (001) layers, 2.5 Å apart. The pairs that O bridges at over 140° are Np–O–U at 4.33 Å (179°), all opposed; and U–O–U at 4.33 Å (180°), all opposed.", "This is the lowest state found from ten collinear starts. The list's distances and energies, per U or Np atom, are from rougher runs with fewer k-points, on the structure relaxed from parallel spins. With the full k-points, and relaxed only where that promised a gain, this state lies 16.9 meV per U or Np atom below parallel spins. Relaxing this order promised next to no gain, so its structure is the one to which the parallel start relaxed. The list leaves out further states, from −10.8 up.", "The electrons with a U may settle in several states, and this is the lowest that a search found in this cell."]}}